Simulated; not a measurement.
{"formula": "MoPd3", "space_group": "I4/mmm", "property": "magnetic ground state among collinear orders", "method": {"name": "r²SCAN", "program": "dft", "known_error": "On metals with no moment on V to Ni or in an f shell in our tests, it told rightly whether a magnet has a net moment or is an antiferromagnet in 4 of 7, gave moments to 7 of 18 that have no magnetic order, and made weak magnets' moments several times too large. Its competing phases and elements may have used any of our builds. Put on one zero, their energies agreed within 0.13 meV per atom in nine of ten, but about one magnetic run in fifty ended in another state."}, "notes": ["The moments are spins alone, and a site's is that within a sphere whose radius is about 0.4 of its atom's shortest bond.", "The polarisation is averaged over about 0.1 eV."], "caution": "Some of these results are doubtful; see the notes after them.", "structure": {"cell": {"a": 3.856, "c": 7.969}, "sites": [["Mo", "2a", 0, 0, 0], ["Pd", "2b", 0, 0, 0.5], ["Pd", "4d", 0, 0.5, 0.25]], "relaxed_in": "r²SCAN", "starting_structure": "a calculated one from the Alexandria database"}, "values": {"magnetic_order": "ferromagnetic", "kind_of_order_is_decided_in_this_method": true, "net_moment_μB_per_formula_unit": 0.61, "magnetisation_T": 0.12, "site_moments_μB": {"Mo": 0.5}, "spin_polarisation_at_fermi_level_percent": 13, "list_of_orders": [{"order": "parallel spins (0.7 μB on only half of the Mo)", "energy_meV_per_magnetic_atom": -2.1}, {"order": "parallel spins", "energy_meV_per_magnetic_atom": 0}, {"order": "no moments", "energy_meV_per_magnetic_atom": 0.0}]}, "ground_state": {"method": "r²SCAN", "program": "dft", "energy_above_hull_meV_per_atom": 55}, "notes_on_the_results": {"notes": ["By their coarse meshes of k-points, the list's energies can be several meV off.", "Another structure of this formula, one built by analogy with a form of MoNi₃, in space group Pmmn, lies 15 meV per atom below the crystal.", "DFT often gives a metal weak moments that the real one lacks, so this one's may not be real.", "This is the lowest state found from five collinear starts. The list's distances and energies, per Mo, are from rougher runs with fewer k-points, on the structure relaxed from parallel spins. With the two compared states relaxed and with the full k-points, the best other state lies 4.7 meV per Mo higher."]}}